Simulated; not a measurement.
{"formula": "Na2MoO4", "space_group": "Fd-3m", "property": "relaxed structure and ground state", "method": {"name": "revPBE+D3", "program": "dft", "in_general": "The crystal is relaxed with density functional theory in a plane-wave PAW code, using revPBE+D3, with spin. That is revPBE, a GGA functional, with the D3(BJ) correction for dispersion forces. DFT starts from a learned potential's guess (PET-MAD or PET-OMat) where that lies near the starting structure, and from the starting structure too where the guess goes far. A few collinear magnetic orders are tried wherever a moment survives, and the relaxation keeps the starting symmetry unless such an order lowers it. All this is at 0 K, for perfectly ordered crystals, without zero-point energy, spin–orbit coupling or a Hubbard U."}, "structure": {"origin_choice": 2, "cell": {"a": 9.119}, "sites": [["Na", "16c", 0, 0, 0], ["Mo", "8b", 0.375, 0.375, 0.375], ["O", "32e", 0.2621, 0.2621, 0.2621]], "relaxed_in": "revPBE+D3", "starting_structure": "a measured one from the Crystallography Open Database", "before_relaxation": {"space_group": "Fd-3m", "origin_choice": 2, "cell": {"a": 9.109}, "sites": [["Na", "16c", 0, 0, 0], ["Mo", "8b", 0.375, 0.375, 0.375], ["O", "32e", 0.2627, 0.2627, 0.2627]]}}, "values": {"volume_Å3_per_atom": 13.54, "density_g_per_cm3": 3.61, "formation_energy_eV_per_atom": -2.042, "band_gap_eV": 4.4, "least_direct_gap_eV": 4.42, "magnetic_order": "none"}, "measured": ["Measured at 298 K: a = 9.109 Å (Fortes, Acta Crystallographica E, 2015; COD 2240655). The relaxed volume is 0.3% larger. In the measured cell, the relaxed fractional coordinates put every atom within 0.01 Å of its measured place."], "notes_on_the_results": {"notes": ["Relaxed Na₂MoO₄: space group Fd-3m, 14 atoms in the primitive cell, 13.54 Å³ per atom, 3.61 g/cm³", "Neighbours: Na has 6 O at 2.40 Å [NaO₆ octahedron, angles 85 to 95°]. Mo has 4 O at 1.78 Å [MoO₄ tetrahedron]. O has 1 Mo at 1.78 Å and 3 Na at 2.40 Å. The shortest Na–Na distance is 3.22 Å, Na–Mo 3.78 Å and Mo–Mo 3.95 Å.", "Formation energy: −2.042 eV per atom, from bcc Na (space group Im-3m), bcc Mo (space group Im-3m) and O₂ molecules.", "Magnetism: no moments survive from a start with parallel spins.", "Band gap (revPBE+D3): 4.40 eV, indirect, from Γ to a point near k = (0.48, 0, 0). The least direct gap is 4.42 eV, at Γ. Here k is in the reciprocal axes of the conventional cell."]}, "run_times": {"this_calculation": ["revPBE+D3 single point, 2 runs (14 atoms): 2 s (6×6×6 k-mesh) and 3 s (4×4×4 k-mesh, spin-polarised) on 4 vCPUs (AMD EPYC).", "revPBE+D3 relaxation (14 atoms, 4×4×4 k-mesh, 4 steps): 4 s on 4 vCPUs (AMD EPYC).", "revPBE+D3 single point with band energies, 2 runs (14 atoms, 4×4×4 k-mesh): 2 s (bands at 8 k-points) and 6 s (bands at 33 k-points) on 4 vCPUs.", "s-dftd3, D3 dispersion energies at several volumes (14 atoms): 1 s on 4 vCPUs (AMD EPYC).", "Together these used 72 vCPU-seconds."]}}